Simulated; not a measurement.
{"formula": "C12H12DyNaO12", "space_group": "C222_1", "property": "Bader charges", "method": {"name": "r²SCAN+rVV10, with Bader's analysis of the density", "program": "our DFT code", "known_error": "In our tests on ten compounds of lanthanides with 4f in the core, our DFT code's charge on the lanthanide was 0.03 to 0.08 e higher than VASP's, and no other element's differed by more."}, "notes": ["Sites are numbered by element in the order of the structure's list, and are given only where an element's atoms differ by 0.05 e or more.", "A Bader charge is not an oxidation state: in a salt it's usually smaller, and in an alloy it also counts how the atoms share the space.", "Our own script averages the atoms' charges, and gives any maximum of the density on a bond between two like atoms of a non-metal or metalloid to those atoms.", "The remaining notes are on the crystal's structure and ground state.", "Dy is calculated as trivalent, with its 4f electrons held in the core, so their moment and levels are left out. Its PAW file is pslibrary's, regenerated with an added f projector that was set by agreement with VASP.", "The gap in r²SCAN+rVV10 is usually too narrow, but the 4f levels that are left out, above all Pr's and Tb's, can really lie inside a wide gap, and make the real one narrower still."], "structure": {"cell": {"a": 6.783, "b": 30.281, "c": 7.385}, "sites": [["Na", "4b", 0, 0.1418, 0.25], ["Dy", "4b", 0, 0.6955, 0.25], ["H", "8c", 0.1106, 0.3497, 0.3838], ["H", "8c", 0.1082, 0.0985, 0.9119], ["H", "8c", 0.1201, 0.1037, 0.5958], ["H", "8c", 0.1846, 0.0305, 0.7618], ["H", "8c", 0.1845, 0.0516, 0.2425], ["H", "8c", 0.223, 0.2914, 0.2285], ["C", "4b", 0, 0.4153, 0.25], ["C", "4b", 0, 0.4645, 0.25], ["C", "4b", 0, 0.5563, 0.25], ["C", "4b", 0, 0.6052, 0.25], ["C", "8c", 0.0917, 0.2866, 0.3122], ["C", "8c", 0.1085, 0.2432, 0.4128], ["C", "8c", 0.1785, 0.4667, 0.7453], ["C", "8c", 0.178, 0.4877, 0.2564], ["O", "8c", 0.0096, 0.1007, 0.5138], ["O", "8c", 0.043, 0.2419, 0.5709], ["O", "8c", 0.0773, 0.3207, 0.4437], ["O", "8c", 0.1595, 0.395, 0.284], ["O", "8c", 0.1617, 0.3737, 0.7545], ["O", "8c", 0.1835, 0.2105, 0.3315]], "relaxed_in": "r²SCAN+rVV10", "starting_structure": "a measured one from the Crystallography Open Database"}, "values": {"mean_charges_e": {"Na": 0.91, "Dy": 2.3, "H": 0.36, "C": 0.64, "O": -1.27}, "charges_of_unlike_sites_e": {"H1": 0.65, "H2": 0.62, "H3": 0.6, "H4": 0.07, "H5": 0.1, "H6": 0.12, "C1": 1.68, "C2": -0.02, "C3": -0.03, "C4": 1.66, "C5": 0.49, "C6": 1.75, "C7": -0.01, "C8": -0.01, "O1": -1.24, "O2": -1.27, "O3": -1.23, "O4": -1.28, "O5": -1.29, "O6": -1.31}, "mean_basin_volumes_Å3": {"Na": 8.7, "Dy": 12.8, "H": 4.0, "C": 8.3, "O": 16.4}}, "ground_state": {"method": "r²SCAN+rVV10", "program": "our DFT code", "energy_above_hull_meV_per_atom": 133, "magnetic_order_without_4f_moments": "none"}, "notes_on_the_results": {"notes": ["The basins leave out 3% of the cell, where the density is under 0.001 electrons per bohr³."]}, "run_times": {"this_property": ["Our DFT code, r²SCAN+rVV10 single point with Bader charges (76 atoms, 60 k-points): 64 s on 16 vCPUs (AMD EPYC)."]}}